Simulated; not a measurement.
{"film": "amorphous Ga–Zn oxide (Ga:Zn = 1:2)", "defect": "one added H", "method": "Plane-wave PAW DFT in VASP 6.6.1, with the potentials In_d, Ga_d_GW, Zn, O and H, at 450 eV, in a periodic amorphous cell of about 72 metal atoms, made self-consistent at the one k-point (¼, ¼, ¼). Each run begins with a rough one in PBEsol, which in a charged cell gives a BRMIX warning, as it starts from neutral atoms. Every run is a single point at a structure that r²SCAN relaxed in our DFT code, in a cell that a learned potential had quenched. A defect's structure is a minimum from a search about one site. It needn't be the lowest there, nor its charge the stable one. The cell has one defect for about 100 O, and a uniform background cancels any charge. Its O are matched to the perfect film's by the least movement, which also names any vacant site, and a distance from the defect is from the nearest of that site and its H. r²SCAN and LAK are meta-GGAs, and HSE06 is a screened hybrid. A shift is a core electron's binding energy, as XPS sees it, less its element's mean in the perfect cell. An initial-state shift has no hole, and is that of the depth of r²SCAN's 1s level, for the metals too. A shift with the hole comes from the cost in total energy of taking an electron from one atom's O 1s, In 3d, Ga 2p or Zn 2p shell and out of the cell, while the valence electrons relax, without spin, and the atoms and the other core electrons are held. That cost less the 1s level's depth is set against its mean over eight O, or two atoms of that metal, drawn at random from the perfect cell, and the difference is added to the initial-state shift. A defect's cell is aligned with the perfect one on the levels of the half of the atoms that lie furthest from the defect. The atoms described are any hydroxyl's O, the nearest metal to any H on metal and, where electrons are trapped, the nearby metal or pair of metals whose spheres gain most s electrons in r²SCAN. Beside an H, those must also match the metals that hold the electrons in our DFT code. If that leaves no O or no metal, the most changed one is added, which is that within 4 Å whose 1s level the defect moves most, up or down. In, Ga and Zn count as bonded to O within 2.65, 2.35 and 2.5 Å, and to H within 2.45, 2.2 and 2.25, and H to O within 1.3.", "film's_making": "The film is modelled by 7 cubic, periodic and stoichiometric cells of 156 atoms, with no surface and no hydrogen of their own. A learned potential cooled each from a melt, at 30 K/ps from 1,900 to 700 K, at no pressure. Most compositions were cooled more slowly, but those like this one then tend to crystallise. 1 more of this film's cells was dropped for beginning to crystallise. r²SCAN relaxed the cells to zero pressure, though a cube keeps a shear stress of about 1 GPa, and aged them: it put a vacancy (neutral, and +2) or a proton at each O, or a hydride beside each metal atom, relaxed, undid that and relaxed again, and kept any form that was over 0.04 eV lower with no O–O or metal–metal bond. A wider search can still find lower ones. A sputtered or ALD film isn't made so, and its structure may differ.", "known_errors": "An initial-state shift can have the wrong sign beside a defect: in our first 450 or so defects, r²SCAN's hole added 0.4 to 1.0 eV at a hydroxyl, and took 0.3 to 1.0 eV from a metal with trapped electrons, 0.2 ± 0.1 from a hydride's metal and 0.1 ± 0.2 from an O beside a vacancy. Beside a charged defect that was alone, with no free carriers, the shifts would be roughly 0.2 eV higher for each positive charge and lower for each negative one, which can be 100% of them, and that isn't added. The few drawn atoms leave the zero of the shifts with a hole unsure by about 0.04 eV, or 8% of a shift of 0.5 eV. In five defects' cells, a cutoff of 600 eV or four k-points moved r²SCAN's shifts by at most 0.01 eV, or 2% of their mean size. Between gases, such shifts were within about 5% of those of PySCF with all electrons, though each metal had only two or three gases. No larger cell was tried, and no second code has repeated a film.", "lab_check": "Against hydroxyls' measured O 1s shifts in eight crystalline hydroxides and oxyhydroxides, r²SCAN's were 14% (0.16 eV) off on average, mostly too small, which passes our bar of 25%. LAK's and HSE06's were 12% off. In amorphous InGaZnO₄, ZnGa₂O₄ and ZnAl₂O₄, seven separations of O 1s from a metal's line, less the same in that metal's own oxide, were 92% (0.23 eV) off in r²SCAN, which misses that bar, though the sources themselves scatter by 0.1 to 0.3 eV. The shifts of metal–metal bonds in GaSe and InSe had the right sign and were 33% too small, but are too few for a test. No shift at a vacancy or a hydride was checked.", "series": "XPS shifts: added H atoms in amorphous Ga–Zn oxide (Ga:Zn = 1:2)", "cell": {"name": "cell 1, site 117", "atoms_with_no_defect": "Ga24 Zn48 O84", "side_Å": 12.56, "film's_density_g/cm³": 5.14}, "charge": "−1", "hydrogen_is": "H on metal", "atoms_within_4_Å_of_the_defect_or_described_below,_by_their_numbers_in_this_cell,_xyz_in_Å": "H 156: 0.00 0.00 0.00; Zn 70: -1.26 0.94 0.49; Zn 55: 0.12 -1.64 0.41; O 89: -1.49 -1.88 -1.12; O 88: 1.26 -1.34 2.08; O 118: 1.49 1.90 -1.50; O 76: -2.75 0.36 -0.68; Zn 68: -1.68 -0.19 -2.31; O 125: -1.50 0.59 2.47; O 85: 2.96 -0.29 -0.26; Ga 9: 2.57 -0.20 1.58; O 105: -0.85 2.74 1.03; O 117: 1.52 -2.65 -0.58; Zn 51: 0.21 -0.27 3.23; O 136: 1.82 1.38 2.39; Ga 14: -3.09 -1.48 -0.30; Ga 1: 0.69 2.79 2.02; Zn 63: 1.40 0.95 -3.14; Ga 5: 3.14 1.46 -0.86; O 109: -0.25 -0.01 -3.61; O 99: -0.45 -3.50 1.18; Ga 17: 2.95 -1.85 -1.46; Ga 7: -2.46 -0.91 2.88; O 102: 2.53 -0.87 -2.97", "about_this_form": ["This form came from a search for H on metal, which usually isn't the lowest at this charge: in r²SCAN a hydroxyl beside a metal–metal bond is often lower."], "atoms": [{"line": "O 1s of atom 89", "is": "the most changed O within 4 Å", "neighbours_(and_how_many_O_each_metal_has)": "Ga at 1.85 Å (4 O), Zn at 1.94 Å (4 O), Zn at 2.08 Å (4 O), Zn at 2.24 Å (4 O)", "from_the_defect_Å": 2.65, "in_the_perfect_film": "Ga at 1.87 Å (4 O), Zn at 1.97 Å (4 O), Zn at 2.00 Å (4 O), Zn at 2.17 Å (4 O)", "moved_from_there_Å": 0.15, "initial-state_shift_in_r²SCAN_eV": 0.1, "of_which_the_change_from_the_perfect_film_eV": -0.57, "shift_with_the_hole_eV": {"r²SCAN": -0.04, "LAK": -0.04, "HSE06": -0.04}}, {"line": "Zn 2p of atom 70", "is": "the nearest metal to an H on metal", "neighbours": "O at 1.92, 1.99 and 2.02 Å; H at 1.64 Å; nearest metal Zn at 2.90 Å", "from_the_defect_Å": 1.64, "in_the_perfect_film": "O at 1.88, 1.95, 1.99 and 2.01 Å; nearest metal Zn at 2.77 Å", "moved_from_there_Å": 0.83, "initial-state_shift_in_r²SCAN_eV": 0.63, "of_which_the_change_from_the_perfect_film_eV": 0.48, "shift_with_the_hole_eV": {"r²SCAN": 0.31, "LAK": 0.27, "HSE06": 0.29}}], "other_atoms_within_4_Å": {"columns": "the atom (and its neighbours), its distance from the defect in Å, its initial-state shift in r²SCAN, and the change in that from the perfect film, in eV", "rows": ["Zn 55 (4 O and 1 H, was 4 O) 1.70 0.33 0.12", "O 88 (GaZn2) 2.77 -0.41 -0.23", "O 118 (GaZn2) 2.84 -0.38 0.01", "O 76 (GaZn3) 2.86 0.48 -0.20", "Zn 68 (4 O) 2.86 0.50 -0.19", "O 125 (GaZn3) 2.95 0.22 -0.19", "O 85 (Ga3) 2.98 0.07 0.10", "Ga 9 (4 O) 3.02 -0.06 -0.02", "O 105 (GaZn3, was GaZn2) 3.05 0.05 0.18", "O 117 (Ga2Zn) 3.11 -0.23 0.08", "Zn 51 (5 O) 3.25 -0.04 -0.04", "O 136 (Ga2Zn2) 3.30 0.42 0.11", "Ga 14 (4 O) 3.44 0.34 -0.08", "Ga 1 (4 O) 3.51 0.23 0.20", "Zn 63 (4 O) 3.57 0.10 0.06", "Ga 5 (4 O) 3.57 -0.06 0.06", "O 109 (Zn4) 3.62 0.17 -0.04", "O 99 (GaZn3) 3.72 -0.16 0.16", "Ga 17 (5 O) 3.77 0.13 0.02", "Ga 7 (4 O) 3.89 -0.11 0.01", "O 102 (GaZn3) 3.99 -0.15 -0.08"]}, "initial-state_shifts_in_r²SCAN_of_the_cell's_84_O": {"mean_change_from_the_perfect_film_of_the_12_within_4_Å_eV": -0.06, "greatest_eV": {"here": 1.1, "at_the_same_sites_in_the_perfect_film": 1.04}, "number_over_+0.8_eV": {"here": 2, "at_the_same_sites_in_the_perfect_film": 3}}, "rough_addition_to_the_shifts_beside_the_defect_if_it_were_alone,_with_no_background_or_free_carriers,_as_a_point_charge_in_the_film's_calculated_static_permittivity_eV": -0.25, "mean_seconds_for_one_hole_on_16_vCPUs,_with_the_last_two_starting_from_r²SCAN's_orbitals": {"the start in PBEsol": 205, "r²SCAN": 252, "LAK": 277, "HSE06": 2084}, "run_times": ["r²SCAN ground state, with core levels and field gradients, in VASP, 2 runs (156 to 157 atoms): 458 to 722 s each on 16 vCPUs (AMD EPYC).", "single points with a core hole in r²SCAN, then LAK, then HSE06, in VASP, 2 runs (157 atoms): 2,653 to 2,987 s each on 16 vCPUs (AMD EPYC, Intel Xeon).", "LAK ground state, with core levels and field gradients, in VASP (157 atoms): 644 s on 16 vCPUs (AMD EPYC).", "HSE06 ground state, with core levels and field gradients, in VASP (157 atoms): 3,456 s on 16 vCPUs (AMD EPYC)."]}